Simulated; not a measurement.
{"series": "Wet etching by H₃PO₄, with 3 further water molecules: MF₂(H₂O)–NHM(OH)₂(H₂O)", "what_changes": "the element M", "about": "These values are gathered from the members' own records, and the series may have further members that aren't given here. A pair of members is compared in the methods that have both. The methods disagree on it if two put it in opposite orders, each by more than any stated margin, and it's otherwise too close to tell if one is within that margin. Signs are counted likewise. A percentage is null where the mean size is within the margin. Agreement between methods doesn't show that they're right.", "quantities": [{"quantity": "the free-energy barrier at 25 °C, in kJ/mol, as the largest rise from the separate reactants, their complex or an intermediate", "methods_and_checks": ["Each cluster is a free molecule, whose name gives the bond that breaks after a dash, or as atoms 1 and 2 of its SMILES, and one step's rate isn't a film's etch rate. The functionals' values are def2-TZVPD single points by PySCF 2.15.1, in SMD water unless another continuum is named, on B3LYP-D4's structures, which a learned potential proposed, and with B3LYP-D4's vibrations. Any CCSD(T) is Psi4 1.11's DLPNO, with MP2's correction to the basis limit and ωB97M-V's solvation. The separate reactants are the cluster alone, and the etchant with its waters, each at 1 mol/L but for water, which is pure. Every method's barrier is along the path whose top is the lowest found by ωB97M-V, though it may start from a minimum beside that path, and every method's highest free energy is on that same path, which needn't be the lowest by the other methods. These calculations missed their check against measurements. ωB97M-V's barriers are 13 kJ/mol (17%) off on average for molecules in water, and order 49 of 53 clearly different pairs rightly, but its differences are about as far off as the measured ones are large. Against films' etch rates it's 27 kJ/mol (30%) off for Si, Ge and their compounds, and 44 (54%) too low for metals' oxides. It orders only 24 of 35 clear pairs of films rightly, and wrongly makes nitride faster than silica in dilute HF, and Ge slower than Si in H₂O₂.", "A metal starts with at most four neighbours here, fewer than it has in many solids, and so may react far more easily than its film. Its levels include its uptake of water, which is taken to be fast, so they aren't like for like with a nonmetal's. It can take up only the case's own few waters, which it shares with any second metal, so it may still have too few."], "members": [{"member": "AlF₂(H₂O)–NHAl(OH)₂(H₂O)", "note": "Binding first. The cluster's form has NH₂(Al)(Al) and OH(Al) in place of the named form's NH(Al)(Al) and OH₂(Al), since none was found that is clearly lower by ωB97M-V. Its record lists a doubt.", "ωB97M-V": 55.8, "PBE0-D3(BJ)": 53.7, "r²SCAN-D4": 55.6, "LC-ωPBE-D3(BJ)": 58.9, "ωB97M-V in C-PCM": 47.5}, {"member": "GaF₂(H₂O)–NHGa(OH)₂(H₂O)", "note": "Binding first. The cluster's form has NH₂(Ga)(Ga) and OH(Ga) in place of the named form's NH(Ga)(Ga) and OH₂(Ga), since none was found that is clearly lower by ωB97M-V.", "ωB97M-V": 70.4, "PBE0-D3(BJ)": 62.1, "r²SCAN-D4": 65.7, "LC-ωPBE-D3(BJ)": 69.4, "ωB97M-V in C-PCM": 82.9}, {"member": "InF₂(H₂O)–NHIn(OH)₂(H₂O)", "note": "Binding first. The cluster's form has NH₂(In)(In) and OH(In) in place of the named form's NH(In)(In) and OH₂(In), since none was found that is clearly lower by ωB97M-V.", "ωB97M-V": 85.9, "PBE0-D3(BJ)": 74.2, "r²SCAN-D4": 81.7, "LC-ωPBE-D3(BJ)": 83.9, "ωB97M-V in C-PCM": 95.8}, {"member": "ScF₂(H₂O)–NHSc(OH)₂(H₂O)", "note": "Binding first. The cluster's form has NH₂(Sc)(Sc) and OH(Sc) in place of the named form's NH(Sc)(Sc) and OH₂(Sc), since none was found that is clearly lower by ωB97M-V.", "ωB97M-V": 61.0, "PBE0-D3(BJ)": 56.0, "r²SCAN-D4": 53.2, "LC-ωPBE-D3(BJ)": 60.1, "ωB97M-V in C-PCM": 66.4}], "agreement": {"margin": 4.0, "all methods": {"on_each_member's_sign": {"agree": 4, "disagree": 0}, "on_each_pair's_order": {"agree": 5, "disagree": 0, "too_close_to_tell": 1}}, "PBE0-D3(BJ) against ωB97M-V": {"on_each_member's_sign": {"agree": 4, "disagree": 0}, "on_each_pair's_order": {"agree": 5, "disagree": 0, "too_close_to_tell": 1}, "mean_difference": -6.78, "mean_absolute_difference_as_percent_of_the_mean_size": 9.9, "mean_absolute_difference_in_changes_between_members_as_percent_of_their_mean_size": 32.2}, "r²SCAN-D4 against ωB97M-V": {"on_each_member's_sign": {"agree": 4, "disagree": 0}, "on_each_pair's_order": {"agree": 5, "disagree": 0, "too_close_to_tell": 1}, "mean_difference": -4.22, "mean_absolute_difference_as_percent_of_the_mean_size": 6.2, "mean_absolute_difference_in_changes_between_members_as_percent_of_their_mean_size": 23.4}, "LC-ωPBE-D3(BJ) against ωB97M-V": {"on_each_member's_sign": {"agree": 4, "disagree": 0}, "on_each_pair's_order": {"agree": 5, "disagree": 0, "too_close_to_tell": 1}, "mean_difference": -0.2, "mean_absolute_difference_as_percent_of_the_mean_size": 2.6, "mean_absolute_difference_in_changes_between_members_as_percent_of_their_mean_size": 15.4}, "ωB97M-V in C-PCM against ωB97M-V": {"on_each_member's_sign": {"agree": 4, "disagree": 0}, "on_each_pair's_order": {"agree": 6, "disagree": 0}, "mean_difference": 4.88, "mean_absolute_difference_as_percent_of_the_mean_size": 13.2, "mean_absolute_difference_in_changes_between_members_as_percent_of_their_mean_size": 67.1}}}, {"quantity": "the path's highest free energy above the separate reactants at 25 °C, in kJ/mol", "methods_and_checks": ["Each cluster is a free molecule, whose name gives the bond that breaks after a dash, or as atoms 1 and 2 of its SMILES, and one step's rate isn't a film's etch rate. The functionals' values are def2-TZVPD single points by PySCF 2.15.1, in SMD water unless another continuum is named, on B3LYP-D4's structures, which a learned potential proposed, and with B3LYP-D4's vibrations. Any CCSD(T) is Psi4 1.11's DLPNO, with MP2's correction to the basis limit and ωB97M-V's solvation. The separate reactants are the cluster alone, and the etchant with its waters, each at 1 mol/L but for water, which is pure. Every method's barrier is along the path whose top is the lowest found by ωB97M-V, though it may start from a minimum beside that path, and every method's highest free energy is on that same path, which needn't be the lowest by the other methods. These calculations missed their check against measurements. ωB97M-V's barriers are 13 kJ/mol (17%) off on average for molecules in water, and order 49 of 53 clearly different pairs rightly, but its differences are about as far off as the measured ones are large. Against films' etch rates it's 27 kJ/mol (30%) off for Si, Ge and their compounds, and 44 (54%) too low for metals' oxides. It orders only 24 of 35 clear pairs of films rightly, and wrongly makes nitride faster than silica in dilute HF, and Ge slower than Si in H₂O₂.", "A metal starts with at most four neighbours here, fewer than it has in many solids, and so may react far more easily than its film. Its levels include its uptake of water, which is taken to be fast, so they aren't like for like with a nonmetal's. It can take up only the case's own few waters, which it shares with any second metal, so it may still have too few."], "members": [{"member": "AlF₂(H₂O)–NHAl(OH)₂(H₂O)", "ωB97M-V": 3.0, "PBE0-D3(BJ)": 9.0, "r²SCAN-D4": -3.8, "LC-ωPBE-D3(BJ)": 9.4, "ωB97M-V in C-PCM": -10.3}, {"member": "GaF₂(H₂O)–NHGa(OH)₂(H₂O)", "ωB97M-V": 20.3, "PBE0-D3(BJ)": 24.1, "r²SCAN-D4": 6.8, "LC-ωPBE-D3(BJ)": 29.6, "ωB97M-V in C-PCM": 26.4}, {"member": "InF₂(H₂O)–NHIn(OH)₂(H₂O)", "ωB97M-V": -28.0, "PBE0-D3(BJ)": -18.8, "r²SCAN-D4": -41.5, "LC-ωPBE-D3(BJ)": -16.6, "ωB97M-V in C-PCM": -35.2}, {"member": "ScF₂(H₂O)–NHSc(OH)₂(H₂O)", "ωB97M-V": -97.1, "PBE0-D3(BJ)": -80.3, "r²SCAN-D4": -100.0, "LC-ωPBE-D3(BJ)": -89.6, "ωB97M-V in C-PCM": -108.8}], "agreement": {"margin": 4.0, "all methods": {"on_each_member's_sign": {"agree": 3, "disagree": 1}, "on_each_pair's_order": {"agree": 6, "disagree": 0}}, "PBE0-D3(BJ) against ωB97M-V": {"on_each_member's_sign": {"agree": 3, "disagree": 0, "too_close_to_tell": 1}, "on_each_pair's_order": {"agree": 6, "disagree": 0}, "mean_difference": 8.95, "mean_absolute_difference_as_percent_of_the_mean_size": 24.1, "mean_absolute_difference_in_changes_between_members_as_percent_of_their_mean_size": 11.0}, "r²SCAN-D4 against ωB97M-V": {"on_each_member's_sign": {"agree": 3, "disagree": 0, "too_close_to_tell": 1}, "on_each_pair's_order": {"agree": 6, "disagree": 0}, "mean_difference": -9.18, "mean_absolute_difference_as_percent_of_the_mean_size": 24.7, "mean_absolute_difference_in_changes_between_members_as_percent_of_their_mean_size": 10.0}, "LC-ωPBE-D3(BJ) against ωB97M-V": {"on_each_member's_sign": {"agree": 3, "disagree": 0, "too_close_to_tell": 1}, "on_each_pair's_order": {"agree": 6, "disagree": 0}, "mean_difference": 8.65, "mean_absolute_difference_as_percent_of_the_mean_size": 23.3, "mean_absolute_difference_in_changes_between_members_as_percent_of_their_mean_size": 4.4}, "ωB97M-V in C-PCM against ωB97M-V": {"on_each_member's_sign": {"agree": 3, "disagree": 0, "too_close_to_tell": 1}, "on_each_pair's_order": {"agree": 6, "disagree": 0}, "mean_difference": -6.53, "mean_absolute_difference_as_percent_of_the_mean_size": 25.8, "mean_absolute_difference_in_changes_between_members_as_percent_of_their_mean_size": 16.4}}}, {"quantity": "the free energy of the whole reaction with the neutral reagent, between separate molecules with no explicit water at 25 °C, in kJ/mol", "methods_and_checks": ["Each cluster is a free molecule, whose name gives the bond that breaks after a dash, or as atoms 1 and 2 of its SMILES, and one step's rate isn't a film's etch rate. The functionals' values are def2-TZVPD single points by PySCF 2.15.1, in SMD water unless another continuum is named, on B3LYP-D4's structures, which a learned potential proposed, and with B3LYP-D4's vibrations. Any CCSD(T) is Psi4 1.11's DLPNO, with MP2's correction to the basis limit and ωB97M-V's solvation. The separate reactants are the cluster alone, and the etchant with its waters, each at 1 mol/L but for water, which is pure.", "Against eight measured equilibria, ωB97M-V's net reactions are 28 kJ/mol (109%) too favourable for the four in which HF replaces a borate's OH, and 6 (47%) off on average for the rest."], "members": [{"member": "AlF₂(H₂O)–NHAl(OH)₂(H₂O)", "note": "The form of [OH][Al]([OH])(<-[OH2])[NH][Al](<-[OH2])([F])[F] that is used has NH₂(Al)(Al) and OH(Al) in place of the named form's NH(Al)(Al) and OH₂(Al), since none was found that is clearly lower by ωB97M-V. The form of [NH2][Al]([OH])([OH])<-[OH2] that is used has NH₃(Al) and OH(Al) in place of the named form's NH₂(Al) and OH₂(Al), since none was found that is clearly lower by ωB97M-V.", "ωB97M-V": -62.8, "PBE0-D3(BJ)": -58.8, "r²SCAN-D4": -62.2, "LC-ωPBE-D3(BJ)": -60.8, "CCSD(T)": -67.6, "ωB97M-V in C-PCM": -61.5}, {"member": "GaF₂(H₂O)–NHGa(OH)₂(H₂O)", "note": "The form of [OH][Ga]([OH])(<-[OH2])[NH][Ga](<-[OH2])([F])[F] that is used has NH₂(Ga)(Ga) and OH(Ga) in place of the named form's NH(Ga)(Ga) and OH₂(Ga), since none was found that is clearly lower by ωB97M-V. The form of [NH2][Ga]([OH])([OH])<-[OH2] that is used has NH₃(Ga) and OH(Ga) in place of the named form's NH₂(Ga) and OH₂(Ga), since none was found that is clearly lower by ωB97M-V.", "ωB97M-V": -30.0, "PBE0-D3(BJ)": -27.2, "r²SCAN-D4": -30.1, "LC-ωPBE-D3(BJ)": -29.3, "CCSD(T)": -31.3, "ωB97M-V in C-PCM": -28.9}, {"member": "InF₂(H₂O)–NHIn(OH)₂(H₂O)", "note": "The form of [OH][In]([OH])(<-[OH2])[NH][In](<-[OH2])([F])[F] that is used has NH₂(In)(In) and OH(In) in place of the named form's NH(In)(In) and OH₂(In), since none was found that is clearly lower by ωB97M-V. The form of [NH2][In]([OH])([OH])<-[OH2] that is used has NH₃(In) and OH(In) in place of the named form's NH₂(In) and OH₂(In), since none was found that is clearly lower by ωB97M-V.", "ωB97M-V": -24.7, "PBE0-D3(BJ)": -20.0, "r²SCAN-D4": -23.3, "LC-ωPBE-D3(BJ)": -24.8, "CCSD(T)": -26.5, "ωB97M-V in C-PCM": -21.7}, {"member": "ScF₂(H₂O)–NHSc(OH)₂(H₂O)", "note": "The form of [OH][Sc]([OH])(<-[OH2])[NH][Sc](<-[OH2])([F])[F] that is used has NH₂(Sc)(Sc) and OH(Sc) in place of the named form's NH(Sc)(Sc) and OH₂(Sc), since none was found that is clearly lower by ωB97M-V. The form of [NH2][Sc]([OH])([OH])<-[OH2] that is used has NH₃(Sc) and OH(Sc) in place of the named form's NH₂(Sc) and OH₂(Sc), since none was found that is clearly lower by ωB97M-V.", "ωB97M-V": -94.7, "PBE0-D3(BJ)": -90.4, "r²SCAN-D4": -93.0, "LC-ωPBE-D3(BJ)": -95.5, "CCSD(T)": -96.4, "ωB97M-V in C-PCM": -89.8}], "agreement": {"margin": 4.0, "all methods": {"on_each_member's_sign": {"agree": 4, "disagree": 0}, "on_each_pair's_order": {"agree": 6, "disagree": 0}}, "PBE0-D3(BJ) against ωB97M-V": {"on_each_member's_sign": {"agree": 4, "disagree": 0}, "on_each_pair's_order": {"agree": 6, "disagree": 0}, "mean_difference": 3.95, "mean_absolute_difference_as_percent_of_the_mean_size": 7.4, "mean_absolute_difference_in_changes_between_members_as_percent_of_their_mean_size": 2.5}, "r²SCAN-D4 against ωB97M-V": {"on_each_member's_sign": {"agree": 4, "disagree": 0}, "on_each_pair's_order": {"agree": 6, "disagree": 0}, "mean_difference": 0.9, "mean_absolute_difference_as_percent_of_the_mean_size": 1.8, "mean_absolute_difference_in_changes_between_members_as_percent_of_their_mean_size": 2.6}, "LC-ωPBE-D3(BJ) against ωB97M-V": {"on_each_member's_sign": {"agree": 4, "disagree": 0}, "on_each_pair's_order": {"agree": 6, "disagree": 0}, "mean_difference": 0.45, "mean_absolute_difference_as_percent_of_the_mean_size": 1.7, "mean_absolute_difference_in_changes_between_members_as_percent_of_their_mean_size": 3.8}, "CCSD(T) against ωB97M-V": {"on_each_member's_sign": {"agree": 4, "disagree": 0}, "on_each_pair's_order": {"agree": 6, "disagree": 0}, "mean_difference": -2.4, "mean_absolute_difference_as_percent_of_the_mean_size": 4.5, "mean_absolute_difference_in_changes_between_members_as_percent_of_their_mean_size": 4.4}, "ωB97M-V in C-PCM against ωB97M-V": {"on_each_member's_sign": {"agree": 4, "disagree": 0}, "on_each_pair's_order": {"agree": 6, "disagree": 0}, "mean_difference": 2.58, "mean_absolute_difference_as_percent_of_the_mean_size": 4.9, "mean_absolute_difference_in_changes_between_members_as_percent_of_their_mean_size": 5.4}}}]}